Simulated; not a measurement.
{"formula": "BaCaSi", "space_group": "Pnma", "property": "Seebeck coefficient against doping and temperature", "of": {"carriers": "electrons"}, "method": {"name": "Boltzmann equation at a constant relaxation time, on HSE06's bands with spin–orbit coupling, as our own script fitted them to its levels and r²SCAN's", "program": "The DFT code and BoltzTraP2 26.3.1", "known_error": "In our tests on 16 doped crystals with gaps under 1 eV in r²SCAN, it missed 66 measured coefficients by 20 μV/K in the median, and nine in ten by under 70. Our checks add no k-points between the lines that a note describes, so a value can occasionally be off by several times what they show, above all where many bands cross near an edge, as in a supercell."}, "notes": ["Each mass is that of one parabolic band with as many electrons and the same conductivity or Seebeck coefficient. Those are of the electrons alone, and count the undoped crystal's own among them.", "The values without an axis are for grains of all orientations side by side.", "While one sign of carrier conducts, the coefficient depends on how the relaxation time changes with energy, and not on its length. The second set of values has scattering in proportion to the density of states, which in doped crystals missed measurements by more, nearly always falling short, and sometimes had the wrong sign.", "Doping only moves the Fermi level in the static crystal's bands, which is crude at 10²¹ per cm³. Phonon drag and polarons are left out, and whether the crystal can be so doped or so heated isn't calculated."], "caution": "Some of these results are doubtful; see the notes after them.", "structure": {"cell": {"a": 8.571, "b": 5.077, "c": 9.121}, "sites": [["Ba", "4c", 0.0272, 0.25, 0.1768], ["Ca", "4c", 0.1418, 0.25, 0.5755], ["Si", "4c", 0.2825, 0.25, 0.893]], "relaxed_in": "r²SCAN", "starting_structure": "a calculated one from the Materials Project"}, "values": {"net_doping_per_cm3": [1e+18, 1e+19, 1e+20, 1e+21], "seebeck_coefficient_microvolt_per_K": {"300 K": [-365, -179, -58, -33], "600 K": [-458, -270, -116, -62], "900 K": [-296, -327, -172, -85]}, "seebeck_coefficient_with_scattering_by_density_of_states_microvolt_per_K": {"300 K": [-315, -131, -17, 31], "600 K": [-397, -205, -46, 42], "900 K": [-361, -255, -82, 35]}, "seebeck_coefficient_by_axis_microvolt_per_K": {"a": {"300 K": [-364, -178, -57, -47], "600 K": [-452, -270, -117, -95], "900 K": [-178, -323, -184, -124]}, "b": {"300 K": [-367, -181, -59, -31], "600 K": [-461, -272, -116, -54], "900 K": [-321, -328, -169, -73]}, "c": {"300 K": [-361, -174, -57, -24], "600 K": [-456, -266, -114, -50], "900 K": [-343, -326, -168, -74]}}, "conductivity_over_relaxation_time_1e18_per_ohm_m_s": {"300 K": [0.081, 0.79, 6.4, 31], "600 K": [0.073, 0.71, 5.9, 29], "900 K": [0.18, 0.61, 5.0, 26]}, "conductivity_over_relaxation_time_by_axis_1e18_per_ohm_m_s": {"a": {"300 K": [0.044, 0.43, 3.5, 18], "600 K": [0.04, 0.38, 3.2, 18], "900 K": [0.11, 0.34, 2.8, 18]}, "b": {"300 K": [0.14, 1.3, 11, 53], "600 K": [0.12, 1.2, 10, 48], "900 K": [0.3, 1.0, 8.6, 42]}, "c": {"300 K": [0.064, 0.62, 4.7, 22], "600 K": [0.056, 0.53, 4.4, 20], "900 K": [0.13, 0.46, 3.7, 18]}}, "undoped_seebeck_coefficient_microvolt_per_K": {"600 K": -325, "900 K": -238}, "undoped_seebeck_coefficient_with_scattering_by_density_of_states_microvolt_per_K": {"600 K": -564, "900 K": -374}, "undoped_seebeck_coefficient_by_axis_microvolt_per_K": {"a": {"600 K": -75, "900 K": null}, "b": {"600 K": -379, "900 K": -273}, "c": {"600 K": -449, "900 K": -306}}, "undoped_conductivity_over_relaxation_time_1e18_per_ohm_m_s": {"600 K": 0.0097, "900 K": 0.15}, "undoped_conductivity_over_relaxation_time_by_axis_1e18_per_ohm_m_s": {"a": {"600 K": 0.0067, "900 K": 0.1}, "b": {"600 K": 0.016, "900 K": 0.25}, "c": {"600 K": 0.0067, "900 K": 0.1}}, "undoped_carriers_of_each_sign_per_cm3": {"600 K": 1.1e+17, "900 K": 2e+18}, "fermi_level_above_the_conduction_band_bottom_eV": {"300 K": [-0.04, 0.03, 0.18, 0.48], "600 K": [-0.15, -0.02, 0.16, 0.45], "900 K": [-0.21, -0.1, 0.11, 0.41]}, "conductivity_mass_in_electron_masses": {"300 K": [0.35, 0.35, 0.44, 0.91], "600 K": [0.39, 0.4, 0.48, 0.97], "900 K": [0.47, 0.48, 0.56, 1.1]}, "seebeck_mass_in_electron_masses": {"300 K": [0.37, 0.37, 0.42, 1.1], "600 K": [0.4, 0.4, 0.46, 1.0], "900 K": [0.46, 0.47, 0.54, 0.99]}, "highest_power_factor_over_relaxation_time_1e10_W_per_m_K2_s": {"300 K": 3.3, "600 K": 11, "900 K": 19}, "doping_at_that_power_factor_per_cm3": {"300 K": 1e+21, "600 K": 1e+21, "900 K": 9e+20}, "seebeck_coefficient_at_that_power_factor_microvolt_per_K": {"300 K": -33, "600 K": -62, "900 K": -89}, "with_a_coefficient_of_at_least_100_microvolt_per_K": {"highest_power_factor_over_relaxation_time_1e10_W_per_m_K2_s": {"300 K": 2.7, "600 K": 7.9, "900 K": 18}, "doping_at_that_power_factor_per_cm3": {"300 K": 2e+19, "600 K": 1e+20, "900 K": 6e+20}, "seebeck_coefficient_at_that_power_factor_microvolt_per_K": {"300 K": -134, "600 K": -101, "900 K": -100}}, "gap_of_these_bands_eV": 0.68}, "ground_state": {"method": "r²SCAN", "program": "dft", "energy_above_hull_meV_per_atom": 0, "magnetic_order": "none"}, "notes_on_the_results": {"notes": ["The bands are r²SCAN's, corrected by a fit to HSE06's own levels at 53 k-points. Near the edges the fit misses a point that is left out of it by about 7 meV, on average.", "The bands have a gap of 0.68 eV, against a gap of 0.44 eV in r²SCAN with spin–orbit coupling. HSE06 was made self-consistent on a thin k-mesh, which can widen a narrow gap by about 0.05 eV.", "Within 0.3 eV of their bottom, the conduction bands have minima at Γ (one valley).", "The sums count the calculated bands' states within 1.2 eV of the band edges, with BoltzTraP2's limit on the Fermi function's argument (fd._FD_XMAX) set to 60. For the second set, our script finds the mean squared velocity at each energy in bins of 0.005 meV, on up to eight randomly shifted k-meshes.", "BoltzTraP2 interpolated the bands from 331 k-points that symmetry leaves distinct, and misses further points near the edges by about 1 meV. The crystal's lattice planes lie up to 9.1 Å apart, so each k-point near a band edge was put on a line of 12 across the zone, at right angles to those planes. As a check, the sums were repeated with lines of half as many, and with a Fourier series that is smoother from one line to the next, each time with other random shifts. That changes the given tables of Seebeck coefficients and conductivities by 4% or less, with a coefficient's size taken as at least 86 μV/K and at most 500. Any that it changes by over 5%, or doesn't give, is null, as is an axis's coefficient wherever its conductivity is. So is any mass or power factor that rests on one, or itself changes by over 10%, or whose best doping isn't settled.", "The undoped crystal's own electrons and holes change the coefficient by 10 μV/K or more up to 10¹⁹ per cm³ at 900 K, and the second set's often at heavier doping and lower temperature too. Those values hang on the gap, and on giving electrons and holes the same relaxation time.", "The undoped values hang on the gap, and the coefficient above all on the assumption that electrons and holes have the same relaxation time. At 300 K so few carriers cross the gap that they aren't given.", "The highest power factor is sought among the dopings of 10¹⁷ to 10²¹ per cm³ that give the coefficient the carriers' own sign, and leave the Fermi level within 0.5 eV of the gap. At 300 and 600 K it is still rising at one of those limits. At 300, 600 and 900 K its coefficient is under 100 μV/K in size, so the carriers' own conduction of heat would leave a poor thermoelectric.", "The remaining notes are on the crystal's structure and ground state.", "In r²SCAN, a gap as narrow as this crystal's is often half the real one, or less."]}, "run_times": {"this_property": ["r²SCAN+SOC single point with band energies, 7 runs (12 atoms, 54 k-points): from 14 s (bands at 9 k-points) to 40 s (bands at 67 k-points) on 16 vCPUs (AMD EPYC), summing to 2.6 min.", "Gaussian-process model of a hybrid's correction to the bands, 3 runs: 1 to 2 s each on 4 vCPUs (Intel Xeon), summing to 4 s.", "HSE06+SOC single point with band energies, 2 runs (12 atoms, 8 k-points, light settings): 2.2 min (bands at 20 k-points) and 3.1 min (bands at 27 k-points) on 16 vCPUs (AMD EPYC).", "r²SCAN+SOC single point with band energies, 2 runs (12 atoms, 54 k-points, bands at 93 k-points): 98 s to 2.4 min each on 16 vCPUs (Intel Xeon).", "BoltzTraP2, band interpolation and Boltzmann transport, 3 runs (12 atoms, 14 bands): from 7 s (253 irreducible k-points) to 8 s (331 irreducible k-points) on 4 vCPUs (AMD EPYC), summing to 22 s.", "BoltzTraP2, band interpolation and search for valleys (12 atoms, 14 bands, 151 irreducible k-points): 2 s on 4 vCPUs (AMD EPYC).", "Together these used 3.2 vCPU-hours."]}}